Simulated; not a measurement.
{"formula": "Ni4Pd5", "space_group": "I4/mmm", "property": "orbital make-up of the electronic states", "method": {"name": "r²SCAN, with Löwdin's projections of the states", "program": "our DFT code", "known_error": "In our tests on 61 crystals, our DFT code and VASP agreed within 0.05 eV on a centre and 1 point on a share nine times in ten, but another choice of orbitals often changes a share by 10 to 60% of itself, and typically moves a centre by 0.1 eV, or by 0.3 for an early metal's d and 0.7 for a metal's p."}, "notes": ["Our DFT code projects the states on free atoms' orbitals, made orthogonal by Löwdin's method, and our own script averages over energy, so counts and shares are approximate.", "A shell's centre is the mean energy of the middle 80% of its filled states, over all its element's atoms, and its marks are the means around their 10% and 90% points. Its count includes its share of the bonds, so a formally empty shell has one too.", "Energies are from the Fermi level, and states are counted down to −12 eV. A shell may have gaps between its marks, so its centre is a mean and needn't be a level. Weight in a distant band can pull a mark far out, and the centre too.", "Densities of states are of both spins, and are converged to about 5%, except beside narrow peaks and in dips. Those at the Fermi level are averaged over about 0.1 eV, so beside a steep edge they take in its tail.", "The rest of the states lies in shells that aren't named, such as most elements' outer s, or in no orbital, as between the atoms. Most metals' empty p shells aren't projected on, so their neighbours' counts and shares take in part of that weight.", "The remaining notes are on the crystal's structure and ground state.", "r²SCAN can give a metal moments that are too large, or that the real one lacks, and can choose the wrong order."], "structure": {"cell": {"a": 7.889, "c": 3.839}, "sites": [["Ni", "8i", 0.3448, 0, 0], ["Pd", "2a", 0, 0, 0], ["Pd", "8h", 0.329, 0.329, 0]], "relaxed_in": "r²SCAN", "starting_structure": "a calculated one from the Alexandria database"}, "values": {"filled_shells": {"Ni 3d": {"electrons_per_atom": 8.7, "centre_eV": -2.28, "lower_mark_eV": -4.2, "upper_mark_eV": -0.8}, "Pd 4d": {"electrons_per_atom": 9.3, "centre_eV": -3.0, "lower_mark_eV": -5.1, "upper_mark_eV": -0.9}}, "states_at_the_fermi_level_per_eV_per_atom": 0.61, "mean_states_per_eV_per_atom_in_ranges_from_the_fermi_level": {"−1.5 to 0 eV": 1.6, "−0.3 to 0 eV": 0.74, "0 to 0.3 eV": 0.77, "0 to 1.5 eV": 0.6}, "shares_at_the_fermi_level_percent": {"Pd 4d": 42, "Ni 3d": 42, "the rest": 16}, "states_at_the_fermi_level_per_eV_per_atom_of_its_element": {"Ni 3d": 0.58, "Pd 4d": 0.47}}, "ground_state": {"method": "r²SCAN", "program": "our DFT code", "energy_above_hull_meV_per_atom": 38, "magnetic_order": "ferromagnetic"}, "notes_on_the_results": {"notes": ["Within 1.5 eV of the Fermi level the density of states, per eV and atom and averaged over about 0.1 eV, is highest (2.52) at −1.15 eV. Within 1.5 eV of the Fermi level it is lowest (0.24) at +1.40 eV.", "The remaining notes are on the crystal's structure and ground state.", "Another structure of this formula, one from Alexandria in space group Immm, lies 8 meV per atom below the crystal."]}, "run_times": {"this_property": ["Our DFT code, r²SCAN single point with density of states (9 atoms, 1,029 k-points, 30×30×30 k-mesh for the density of states, spin-polarised): 6.9 min on 16 vCPUs (Intel Xeon)."]}}